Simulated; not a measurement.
{"formula": "LaFe2Al2B", "space_group": "P4/mmm", "property": "Bader charges", "method": {"name": "r²SCAN, with Bader's analysis of the density", "program": "our DFT code", "known_error": "In our tests on over 100 crystals, our DFT code's and VASP's mean charges of an element differed by 0.01 e in the median, and by about 0.3 e at most, in perchlorates, where our DFT code's match a calculation with all the electrons."}, "notes": ["A Bader charge is not an oxidation state: in a salt it's usually smaller, and in an alloy it also counts how the atoms share the space.", "Our own script averages the atoms' charges, and gives any maximum of the density on a bond between two like atoms of a non-metal or metalloid to those atoms.", "Electrons between the atoms, as in an electride, count as an atom's unless the density has a maximum there.", "The remaining notes are on the crystal's structure and ground state.", "r²SCAN puts the magnetic metals Cr, Fe and Co too low in energy beside many of their compounds, so one that has been made can seem unstable, most of all where that element is among its competing phases.", "r²SCAN can give a metal moments that are too large, or that the real one lacks, and can choose the wrong order."], "caution": "The crystal's structure or ground state is in some doubt; see the notes after the results.", "values": {"mean_charges_e": {"La": 1.31, "Fe": -0.9, "Al": 0.64, "B": -0.78}, "mean_basin_volumes_Å3": {"La": 22.0, "Fe": 17.0, "Al": 14.1, "B": 11.1}}, "structure": {"cell": {"a": 4.063, "c": 5.776}, "sites": [["La", "1a", 0, 0, 0], ["Fe", "2e", 0, 0.5, 0.5], ["Al", "2h", 0.5, 0.5, 0.2507], ["B", "1b", 0, 0, 0.5]], "relaxed_in": "r²SCAN", "starting_structure": "a calculated one, made by putting other elements into a structure from the Materials Project or the Crystallography Open Database and relaxing it with the learned potential PET-OMat"}, "ground_state": {"method": "r²SCAN", "program": "our DFT code", "energy_above_hull_meV_per_atom": 111, "magnetic_order": "antiferromagnetic"}, "notes_on_the_results": {"notes": ["The remaining notes are on the crystal's structure and ground state.", "In its magnetic order, a distortion strains the crystal by up to 1.0%, which is averaged out in the structure that is given."]}, "run_times": {"this_property": ["Our DFT code, r²SCAN single point with Bader charges (12 atoms, 432 k-points, spin-polarised): 41 s on 16 vCPUs (AMD EPYC)."]}}